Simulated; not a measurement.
{"formula": "Pd4Pt4Ag", "space_group": "I4/mmm", "property": "relaxed structure and formation energy", "method": {"name": "r²SCAN", "program": "dft", "known_error": "On alloys and other crystals with few anions or none in our tests, it missed measured formation enthalpies by 0.05 eV per atom and volumes by 1.5% on average. Its competing phases and elements may have used any of our builds. Put on one zero, their energies agreed within 0.13 meV per atom in nine of ten, but about one magnetic run in fifty ended in another state."}, "notes": ["A learned potential took the relaxation's first steps, and DFT finished it. No distortion of lower symmetry was looked for, except any that an order of spins or orbitals brings, so the crystal may be unstable against one.", "The values with spin–orbit coupling rest on a further run, with no atom moved. All the others leave it out.", "The hull is built from a list of measured and predicted phases of these elements, in the same method. Most of those were relaxed by a learned potential and then loosely by DFT, which in a few left the potential's cell as it was.", "In our tests the cohesive energies of 22 transition metals missed by 0.4 eV per atom on average, and a compound carries its elements' errors in proportion.", "The states at the Fermi level are averaged over about 0.1 eV.", "The formation energy is relative to fcc Pd (ferromagnetic in r²SCAN, unlike the real metal; the moments lower that metal by about 10 meV per Pd atom), fcc Pt and fcc Ag.", "Our list of phases has no other structure of this formula, so none was compared."], "values": {"formation_energy_eV_per_atom": -0.019, "energy_above_hull_meV_per_atom": 31, "cohesive_energy_eV_per_atom": 4.68, "band_gap_eV": 0.0, "states_at_fermi_level_per_eV_per_atom": 1.4, "unenhanced_sommerfeld_coefficient_mJ_per_K2_per_mol_of_atoms": 3.3, "density_g_per_cm3": 15.88, "volume_Å3_per_atom": 15.26, "magnetic_order": "none", "formation_energy_with_spin_orbit_eV_per_atom": -0.023, "band_gap_with_spin_orbit_eV": 0.0, "states_at_fermi_level_with_spin_orbit_per_eV_per_atom": 1.29, "dimensions_of_bonding": 3, "is_polar": false, "nearest_neighbours_Å": {"Pd–Pd": 2.76, "Pt–Pt": 2.76, "Pd–Ag": 2.78}, "neighbours": {"Pd": "4 Pd (2 at 2.76 and 2 at 2.81 Å), 2 Ag at 2.78 Å and 6 Pt (4 at 2.78 and 2 at 2.80 Å) [cuboctahedron]", "Pt": "5 Pt (4 at 2.76 and 1 at 2.78 Å), 6 Pd (4 at 2.78 and 2 at 2.80 Å) and 1 Ag at 2.82 Å [cuboctahedron]", "Ag": "8 Pd at 2.78 Å and 4 Pt at 2.82 Å [cuboctahedron]"}, "shortest_distances_of_other_pairs_Å": {"Ag–Ag": 3.88}, "lowest_mixture_of_other_formulas": [{"formula": "Pd3Pt5", "space_group": "R-3m", "share_of_atoms": 0.444, "formation_energy_eV_per_atom": -0.036, "structure_is_from": "Alexandria"}, {"formula": "Pd2PtAg", "space_group": "Cmmm", "share_of_atoms": 0.444, "formation_energy_eV_per_atom": -0.066, "structure_is_from": "OQMD"}, {"formula": "PdPt", "space_group": "R-3m", "share_of_atoms": 0.111, "formation_energy_eV_per_atom": -0.04, "structure_is_from": "the Materials Project"}], "energy_above_that_mixture_meV_per_atom": 31}, "structure": {"cell": {"a": 8.409, "c": 3.885}, "sites": [["Pd", "8h", 0.3327, 0.3327, 0], ["Pt", "8i", 0.3349, 0, 0], ["Ag", "2a", 0, 0, 0]], "relaxed_in": "r²SCAN", "before_relaxation": {"source": "a calculated one from the Alexandria database", "space_group": "I4/mmm", "cell": {"a": 8.46, "c": 3.944}, "sites": [["Pd", "8h", 0.3325, 0.3325, 0], ["Pt", "8i", 0.335, 0, 0], ["Ag", "2a", 0, 0, 0]]}}, "notes_on_the_results": {"notes": ["No lower state came from starting with parallel or opposed spins."]}, "run_times": {"relaxation_and_ground_state": ["The learned potential PET-MAD, first guess at the structure, which DFT may not use (9 atoms): 9 s on 4 vCPUs (AMD EPYC).", "r²SCAN single point, 9 runs (9 atoms): from 7 s (81 k-points, spin-polarised) to 28 s (320 k-points, spin-polarised, light settings) on 4 vCPUs (AMD EPYC), summing to 2.4 min.", "r²SCAN single point, 8 runs (spin-polarised, light settings): from 10 s (9 atoms, 320 k-points) to 20 s (18 atoms, 160 k-points) on 16 vCPUs, summing to 1.8 min.", "r²SCAN relaxation (9 atoms, 320 k-points, 5 steps): 17 s on 4 vCPUs (AMD EPYC).", "r²SCAN single point with band energies (9 atoms, 320 k-points, bands at 159 k-points): 13 s on 16 vCPUs (AMD EPYC).", "r²SCAN single point with density of states (9 atoms, 192 k-points, 1,536-point k-mesh for the density of states): 18 s on 4 vCPUs (AMD EPYC).", "r²SCAN+SOC single point with density of states (9 atoms, 192 k-points, 1,536-point k-mesh for the density of states): 28 s on 16 vCPUs (Intel Xeon).", "Together these used 53 vCPU-minutes."]}}